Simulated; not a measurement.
{"material": "amorphous SiO₂/largely crystalline HfO₂ with an oxide layer of 75% Ho and 25% Ba", "family": "dipole layers between amorphous silica and largely crystalline hafnia", "design": {"dopant": "Ba", "codopant": "Ho", "share": 75}, "added_cations_1e14_per_cm2": {"Ba": 1.81, "Ho": 5.44}, "method": "Learned potentials made this structure. NEP89 quenched the two films, and PET-MAD relaxed them, and then, with every mass set to 25 u, melted the middle of the stack at 5000 K, held it at 3200 K for 4.5 ps, cooled it to 1400 K in 9 ps and then to 100 K, and relaxed it. r²SCAN in our DFT code at 500 eV (PAW, Γ point, dipole correction) then relaxed it for up to 12 steps, towards 0.12 eV/Å. Atoms tagged 0 stayed where the potentials put them, and those tagged 2 moved as one body. The undoped stacks' and crystalline oxides' values were calculated beforehand in our DFT code, with the same PAW files. A threshold shift is the vacuum step of a blank, which is the same stack with a layer of HfO₂, less this stack's. The learned potential is poor for open 4f shells, so it melted Y in place of Ho, and only the DFT relaxation tells the two apart. There Ho is trivalent, with its 4f electrons held in the core, so their levels are left out of the gap.", "check_against_measurements": "This method missed its check: for six elements, differences between mean shifts were 0.32 V off, where 0.25 was allowed and predicting no change gives 0.44. That supports a large change's direction, and not its size. The other quantities are unchecked. No measured shift was compared for Ba. No measured shift was compared for Ho.", "limits": "There is no silicon channel, gate metal or fixed charge, and the layer was put at the interface by hand. The potentials have no explicit long-range electrostatics. PET-MAD's energies favour large dipoles more than r²SCAN's do, so it probably exaggerates differences between layers. The slab's free faces can set its gap. The melt's height is fixed by an assumed volume for each oxide, which the added thickness mostly repeats.", "note": "This is one small glass. Its step scatters from glass to glass by 0.6 to 1.2 V, depending on the layer, so only the mean of many is a prediction. A state's shares are as our DFT code divides it among the atoms, and another division would give other shares.", "caution": "Some of these results are doubtful; see the notes after them.", "zero_of_the_shifts": "The blank only adds HfO₂ to HfO₂, which should shift nothing, yet its vacuum step lies 0.26 ± 0.05 V from that of the stack with no layer, for an unknown cause. So the zero of these shifts is unsure by about that much, and those from the blank were mostly more negative than the measured ones.", "threshold_shift_of_all_cells_V": {"mean": -0.553, "standard_error": 0.078, "cells": 128, "mean_from_the_stack_with_no_layer": -0.289}, "r2SCAN": {"vacuum_step_hafnia_less_silica_eV": -0.07, "slab_gap_eV": 4.026, "highest_filled_state_shares": {"O": 0.95, "Si": 0.0, "Hf": 0.05, "Ho": 0.0, "Ba": 0.0}, "lowest_empty_state_shares": {"O": 0.61, "Si": 0.32, "Hf": 0.02, "Ho": 0.01, "Ba": 0.03}, "threshold_shift_V": -1.196, "largest_force_left_eV_per_angstrom": 0.089, "dopants": {"Ba": {"effective_coordination_number": 7.02, "oxygen_bond_angstrom": 2.829, "share_of_its_oxygens_on_Si": 0.56, "share_of_its_oxygens_on_Hf": 0.44}, "Ho": {"effective_coordination_number": 5.51, "oxygen_bond_angstrom": 2.268, "share_of_its_oxygens_on_Si": 0.48, "share_of_its_oxygens_on_Hf": 0.48}}, "Si_O_Si_bridges": 43, "oxygens_on_one_Si": 10, "O_O_bonds": 0}, "structure_from_the_learned_potentials": {"cell_angstrom": [10.5, 10.5, 29.0], "elements": "O O Si O O O O O O Si Si O Si Si Si O O O Si O O O Si O O O Si Si O O Si O O O Si O Si O O Si O O O O O Si O Si O Si Si O O Si Si Si O O O O O Si O O O O Si Si O O O O Hf O O Hf Hf O O Hf O O O Hf O O O O O O O O O Hf O O O Hf Hf O O Hf O Hf O O Hf O Hf O Hf O O O Hf O Hf Hf O O O O O Hf Hf O Hf Hf Hf Hf O O O O O O Hf O O O O Hf O O Ho Ho O O O Ba O O O Ho Ba O O Ho O O Ho O Ho", "tags": "0111101110000010111110111110000101101110001000100110001101101110110101012112212111112221121122221122211112222121211112222211211211111122112222221111111111111111111", "positions_angstrom": [[4.499, 5.243, 8.005], [1.745, 2.497, 9.867], [6.313, 3.288, 11.564], [8.781, 0.422, 10.248], [2.01, 9.066, 13.515], [5.368, 9.921, 7.834], [6.527, 4.568, 12.531], [0.808, 0.06, 10.023], [10.273, 6.306, 10.476], [0.792, 3.009, 8.655], [7.914, 2.068, 6.381], [8.447, 5.785, 8.514], [2.76, 0.124, 5.641], [0.438, 2.083, 5.87], [9.072, 6.916, 9.573], [2.792, 8.955, 5.227], [1.036, 4.87, 12.136], [9.65, 8.476, 9.312], [10.344, 5.976, 12.066], [7.843, 7.194, 10.514], [10.065, 9.333, 11.944], [0.823, 3.657, 5.486], [3.38, 5.746, 14.737], [5.793, 0.827, 9.864], [6.033, 8.926, 10.876], [7.776, 2.771, 10.992], [1.219, 1.355, 10.941], [3.788, 9.513, 8.028], [1.086, 4.467, 7.936], [6.609, 2.054, 5.376], [2.963, 7.455, 6.058], [5.361, 6.46, 10.281], [4.731, 3.863, 5.75], [5.836, 2.134, 12.549], [4.633, 5.132, 9.684], [4.02, 1.155, 5.222], [2.718, 4.824, 12.014], [0.161, 7.155, 13.15], [3.326, 4.246, 15.275], [8.201, 5.135, 7.057], [9.337, 1.757, 5.628], [6.716, 5.608, 6.488], [10.248, 2.016, 11.568], [8.079, 3.522, 7.085], [2.84, 0.066, 7.26], [6.01, 0.874, 8.25], [5.472, 3.828, 10.243], [5.057, 2.26, 5.908], [9.622, 5.495, 6.287], [9.064, 2.059, 10.411], [4.92, 10.105, 10.64], [3.342, 8.028, 7.535], [1.396, 0.926, 5.18], [5.08, 5.308, 6.476], [0.458, 8.794, 13.312], [7.461, 5.688, 13.207], [7.493, 1.018, 7.571], [1.908, 1.102, 12.314], [3.307, 5.9, 13.071], [1.676, 6.366, 6.075], [3.188, 5.1, 10.467], [6.381, 7.387, 11.112], [9.749, 2.927, 9.243], [4.261, 6.503, 5.677], [3.692, 9.633, 9.65], [8.936, 5.361, 12.536], [0.707, 5.04, 6.424], [9.949, 9.724, 10.338], [0.707, 1.94, 7.452], [2.96, 3.369, 12.583], [5.08, 1.998, 7.521], [4.409, 10.423, 12.08], [8.997, 4.744, 22.281], [7.074, 10.306, 18.087], [2.03, 6.767, 18.343], [3.745, 2.158, 23.386], [7.245, 2.158, 23.388], [3.748, 4.605, 18.063], [5.494, 6.107, 23.761], [0.591, 0.407, 15.892], [1.902, 10.214, 20.018], [7.375, 7.905, 19.416], [4.689, 6.66, 15.124], [8.889, 8.832, 18.409], [0.241, 8.881, 22.005], [8.998, 3.302, 23.81], [3.745, 8.88, 22.002], [0.188, 5.013, 17.672], [5.55, 2.166, 19.64], [3.749, 6.158, 21.802], [3.939, 2.072, 17.586], [9.758, 1.5, 14.736], [7.239, 8.879, 22.003], [8.99, 9.993, 22.288], [7.243, 6.16, 21.802], [8.99, 0.858, 23.76], [2.004, 5.014, 20.21], [1.908, 8.771, 18.516], [5.493, 9.996, 22.291], [7.25, 3.63, 21.994], [1.994, 3.3, 23.804], [0.191, 1.166, 19.35], [8.982, 5.193, 20.06], [5.415, 3.535, 18.17], [8.684, 7.541, 16.897], [0.245, 6.161, 21.801], [5.498, 4.746, 22.279], [5.494, 0.862, 23.767], [0.242, 7.403, 23.391], [0.491, 1.893, 17.364], [3.744, 7.404, 23.391], [1.981, 1.629, 15.118], [8.989, 8.548, 23.815], [5.473, 4.863, 20.14], [5.274, 0.592, 16.834], [2.012, 9.35, 16.567], [7.145, 5.921, 19.623], [0.243, 2.157, 23.384], [1.993, 6.104, 23.757], [3.747, 3.628, 21.992], [1.993, 0.858, 23.758], [0.241, 0.91, 21.801], [2.173, 6.707, 15.325], [7.321, 1.003, 19.738], [7.24, 7.404, 23.392], [3.642, 8.113, 19.536], [0.358, 5.872, 19.448], [1.993, 9.992, 22.286], [5.437, 8.747, 18.783], [3.649, 6.058, 19.494], [3.978, 10.23, 18.239], [8.96, 10.202, 20.129], [5.433, 6.734, 18.44], [8.901, 2.144, 19.26], [3.751, 0.91, 21.803], [1.993, 8.547, 23.813], [3.597, 1.157, 19.645], [10.453, 10.102, 17.901], [7.241, 0.91, 21.804], [0.245, 3.63, 21.99], [5.49, 8.551, 23.82], [1.997, 4.744, 22.279], [8.994, 6.106, 23.759], [5.496, 3.304, 23.806], [6.523, 6.759, 16.375], [3.485, 8.663, 15.089], [7.668, 5.705, 14.792], [7.002, 4.861, 17.835], [0.299, 4.345, 15.102], [7.957, 0.393, 13.24], [1.944, 2.221, 19.51], [6.398, 2.266, 16.863], [5.592, 10.162, 20.262], [0.078, 6.314, 15.825], [8.83, 3.279, 16.692], [10.159, 9.339, 14.618], [5.477, 8.822, 16.714], [2.14, 3.416, 16.959], [10.496, 7.871, 19.2], [6.702, 7.082, 12.697], [3.846, 1.506, 13.362], [4.683, 0.247, 15.021], [0.785, 2.85, 13.665]]}, "structure_after_r2SCAN": {"cell_angstrom": [10.5, 10.5, 29.0], "elements": "O O Si O O O O O O Si Si O Si Si Si O O O Si O O O Si O O O Si Si O O Si O O O Si O Si O O Si O O O O O Si O Si O Si Si O O Si Si Si O O O O O Si O O O O Si Si O O O O Hf O O Hf Hf O O Hf O O O Hf O O O O O O O O O Hf O O O Hf Hf O O Hf O Hf O O Hf O Hf O Hf O O O Hf O Hf Hf O O O O O Hf Hf O Hf Hf Hf Hf O O O O O O Hf O O O O Hf O O Ho Ho O O O Ba O O O Ho Ba O O Ho O O Ho O Ho", "tags": "0111101110000010111110111110000101101110001000100110001101101110110101012112212111112221121122221122211112222121211112222211211211111122112222221111111111111111111", "positions_angstrom": [[4.499, 5.243, 8.005], [1.751, 2.449, 9.815], [6.249, 3.288, 11.489], [8.702, 0.461, 10.053], [1.838, 8.945, 13.185], [5.368, 9.921, 7.834], [6.424, 4.578, 12.446], [0.733, 0.036, 9.834], [10.241, 6.487, 10.377], [0.792, 3.009, 8.655], [7.914, 2.068, 6.381], [8.447, 5.785, 8.514], [2.76, 0.124, 5.641], [0.438, 2.083, 5.87], [9.014, 7.003, 9.463], [2.792, 8.955, 5.227], [0.897, 4.897, 11.93], [9.516, 8.535, 9.048], [10.217, 6.001, 11.918], [7.783, 7.273, 10.399], [9.913, 9.265, 11.673], [0.823, 3.657, 5.486], [3.265, 5.74, 14.482], [5.757, 0.844, 9.855], [5.998, 8.953, 10.822], [7.72, 2.771, 10.923], [1.174, 1.27, 10.815], [3.788, 9.513, 8.028], [1.086, 4.467, 7.936], [6.609, 2.054, 5.376], [2.963, 7.455, 6.058], [5.3, 6.469, 10.253], [4.731, 3.863, 5.75], [5.734, 2.152, 12.463], [4.588, 5.139, 9.647], [4.02, 1.155, 5.222], [2.568, 4.823, 11.809], [-0.099, 7.147, 13.059], [3.26, 4.225, 14.978], [8.201, 5.135, 7.057], [9.337, 1.757, 5.628], [6.716, 5.608, 6.488], [10.21, 1.945, 11.429], [8.079, 3.522, 7.085], [2.84, 0.066, 7.26], [6.01, 0.874, 8.25], [5.418, 3.828, 10.174], [5.057, 2.26, 5.908], [9.622, 5.495, 6.287], [9.007, 2.074, 10.314], [4.878, 10.125, 10.629], [3.342, 8.028, 7.535], [1.396, 0.926, 5.18], [5.08, 5.308, 6.476], [0.275, 8.787, 13.056], [7.411, 5.674, 13.069], [7.493, 1.018, 7.571], [1.864, 0.983, 12.168], [3.187, 5.902, 12.821], [1.676, 6.366, 6.075], [3.091, 5.092, 10.287], [6.336, 7.411, 11.035], [9.735, 2.988, 9.205], [4.261, 6.503, 5.677], [3.654, 9.653, 9.639], [8.824, 5.298, 12.3], [0.707, 5.04, 6.424], [9.841, 9.746, 10.108], [0.707, 1.94, 7.452], [2.744, 3.353, 12.346], [5.08, 1.998, 7.521], [4.398, 10.425, 12.079], [8.579, 4.866, 21.841], [6.746, 10.471, 17.643], [1.554, 6.867, 17.878], [3.328, 2.279, 22.947], [6.828, 2.28, 22.949], [3.315, 4.724, 17.65], [5.076, 6.228, 23.322], [0.326, 0.51, 15.57], [1.515, 10.331, 19.591], [6.997, 7.981, 18.896], [4.555, 6.693, 14.826], [8.511, 8.987, 17.982], [-0.176, 9.003, 21.565], [8.58, 3.424, 23.371], [3.327, 9.002, 21.562], [-0.263, 5.088, 17.326], [5.2, 2.281, 19.164], [3.331, 6.28, 21.363], [3.563, 2.186, 17.217], [9.525, 1.594, 14.388], [6.822, 9.001, 21.564], [8.572, 10.115, 21.848], [6.825, 6.282, 21.363], [8.573, 0.98, 23.321], [1.575, 5.137, 19.779], [1.466, 8.866, 18.103], [5.075, 10.118, 21.851], [6.832, 3.752, 21.555], [1.576, 3.422, 23.364], [-0.161, 1.293, 18.974], [8.556, 5.29, 19.654], [5.002, 3.677, 17.708], [8.414, 7.758, 16.425], [-0.172, 6.283, 21.362], [5.08, 4.868, 21.84], [5.076, 0.983, 23.328], [-0.176, 7.525, 22.951], [0.15, 2.001, 16.996], [3.326, 7.526, 22.951], [1.742, 1.732, 14.844], [8.571, 8.67, 23.376], [5.047, 4.947, 19.701], [4.963, 0.72, 16.508], [1.688, 9.382, 16.157], [6.725, 6.016, 19.231], [-0.174, 2.279, 22.945], [1.575, 6.226, 23.318], [3.33, 3.75, 21.553], [1.576, 0.98, 23.318], [-0.177, 1.031, 21.362], [2.044, 6.676, 15.065], [6.955, 1.148, 19.32], [6.822, 7.526, 22.952], [3.201, 8.205, 19.08], [-0.081, 5.996, 19.07], [1.575, 10.114, 21.846], [5.023, 8.828, 18.368], [3.217, 6.159, 19.061], [3.616, 10.331, 17.812], [8.563, 10.319, 19.701], [5.02, 6.819, 18.065], [8.538, 2.266, 18.854], [3.333, 1.031, 21.364], [1.575, 8.669, 23.374], [3.226, 1.266, 19.22], [10.139, 10.201, 17.506], [6.823, 1.032, 21.365], [-0.172, 3.752, 21.551], [5.073, 8.673, 23.38], [1.579, 4.866, 21.84], [8.576, 6.228, 23.32], [5.078, 3.426, 23.366], [6.332, 6.854, 16.073], [3.274, 8.672, 14.794], [7.656, 5.677, 14.641], [6.636, 4.998, 17.422], [0.261, 4.39, 14.864], [7.725, 0.254, 13.055], [1.577, 2.341, 19.136], [5.996, 2.439, 16.385], [5.204, 10.27, 19.816], [-0.061, 6.383, 15.578], [8.49, 3.392, 16.265], [9.963, 9.458, 14.281], [5.206, 8.873, 16.346], [1.78, 3.508, 16.546], [10.065, 7.99, 18.818], [6.692, 7.1, 12.606], [3.702, 1.6, 13.206], [4.316, 0.25, 14.776], [0.601, 2.894, 13.402]]}, "notes_on_the_results": {"known_limit": "Where our DFT code holds a lanthanide's 4f shell in the core, it uses pslibrary's PAW files with an added f projector. That projector was set by agreement with VASP, so a repeat in VASP isn't wholly independent. "}, "run_times": ["melt and quench of 2 cells with the learned potential PET-MAD, 64 runs (163 atoms): 2,783 to 5,676 s each on 4 vCPUs (AMD EPYC, Intel Xeon).", "r²SCAN relaxation in our DFT code, 128 runs (163 atoms): 131 to 1,271 s each on 16 vCPUs (AMD EPYC, Intel Xeon).", "HSE06 single point in our DFT code, 4 runs (163 atoms): 660 to 1,453 s each on 16 vCPUs (Intel Xeon)."]}